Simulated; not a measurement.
{"formula": "La6RhSn2", "space_group": "P-62m", "property": "magnetic ground state among collinear orders", "method": {"name": "r²SCAN", "program": "dft", "known_error": "On metals with no moment on V to Ni or in an f shell in our tests, it told rightly whether a magnet has a net moment or is an antiferromagnet in 4 of 7, gave moments to 7 of 18 that have no magnetic order, and made weak magnets' moments several times too large. Its competing phases and elements may have used any of our builds. Put on one zero, their energies agreed within 0.13 meV per atom in nine of ten, but about one magnetic run in fifty ended in another state."}, "notes": ["The moments are spins alone, and a site's is that within a sphere whose radius is about 0.4 of its atom's shortest bond.", "A label such as La1 counts that element's sites, in the structure's order.", "The values with spin–orbit coupling rest on a further run, with no atom moved and the spins started along c. All the others leave it out.", "r²SCAN can give a metal moments that are too large, or that the real one lacks, and can choose the wrong order."], "caution": "Some of these results are doubtful; see the notes after them.", "values": {"magnetic_order": "antiferromagnetic", "kind_of_order_is_decided_in_this_method": true, "net_moment_μB_per_formula_unit": 0.0, "site_moments_μB": {"La1": [0.28, -0.28, 0.17, -0.17], "La2": [0.17, -0.17, 0.03, -0.03], "Sn": [0.03, -0.03]}, "with_spin_orbit": {"sizes_of_spin_moments_μB": {"La": {"from": 0.02, "to": 0.29}}}, "without_it_on_the_same_k_points": {"sizes_of_spin_moments_μB": {"La": {"from": 0.02, "to": 0.29}}}, "list_of_orders": [{"order": "the ground state's order (spins opposed in none of the La1–La2 pairs at 3.74 Å and 1/3 of the La1–La1 pairs at 4.53 Å)", "energy_meV_per_magnetic_atom": -10.1}, {"order": "spins opposed in all of the La1–La2 pairs at 3.74 Å and 2/3 of the La1–La1 pairs at 4.53 Å (0.2 μB on only 1/3 of the La)", "energy_meV_per_magnetic_atom": -3.8}, {"order": "parallel spins (0.2 μB on only 1/3 of the La)", "energy_meV_per_magnetic_atom": -2.0}, {"order": "parallel spins (0.3 μB on only half of the La)", "energy_meV_per_magnetic_atom": 0}]}, "structure": {"cell": {"a": 8.691, "c": 4.377}, "sites": [["La", "3f", 0.4122, 0, 0], ["La", "3g", 0.7632, 0, 0.5], ["Rh", "1a", 0, 0, 0], ["Sn", "2d", "1/3", "2/3", 0.5]], "relaxed_in": "r²SCAN", "starting_structure": "a calculated one from the Alexandria database"}, "ground_state": {"method": "r²SCAN", "program": "dft", "energy_above_hull_meV_per_atom": 47}, "notes_on_the_results": {"notes": ["By their coarse meshes of k-points, the list's energies can be several meV off.", "Spins are parallel out to 4.38 Å, and opposed in 1/3 of the La1–La1 pairs at 4.54 Å and in all of the La1–La2 pairs at 6.05 Å.", "This is the lowest state found from seven collinear starts. The list's distances and energies, per magnetic atom, are from rougher runs with fewer k-points, on the structure relaxed from parallel spins. With the two compared states relaxed and with the full k-points, this state lies 10.7 meV per magnetic atom below the state that is the list's zero. The list leaves out the state without moments, which lies at +21. The atoms that count as magnetic here are 2/3 of the La.", "In its magnetic order, a distortion shifts atoms by up to 0.04 Å, which is averaged out in the structure that is given."]}}